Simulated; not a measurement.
{"formula": "La3MgIn2", "space_group": "P-3m1", "property": "plasma frequency and Fermi velocity", "method": {"name": "r²SCAN", "program": "The DFT code and BoltzTraP2 26.3.1", "known_error": "In our tests on 28 metals, its plasma frequencies missed the measured ones by 13% in the median and were mostly too high, most of all in the magnets Fe and FeSn, at 1.7 and 2.6 times the measured."}, "notes": ["BoltzTraP2 interpolated the bands from 1103 irreducible k-points. The sums over the Fermi surface are at 300 K, without spin–orbit coupling. The plasma frequency is Drude's, unscreened. All electrons are taken to have one mean free path λ, which isn't calculated. Correlations that make electrons heavier are left out."], "values": {"plasma_frequency_eV": 2.06, "rms_fermi_velocity_1e5_m_per_s": 2.61, "resistivity_times_mean_free_path_1e-16_ohm_m2": 36.0, "lowest_plasma_frequency_eV": 2.04, "highest_plasma_frequency_eV": 2.08, "resistivity_times_mean_free_path_along_best_axis_1e-16_ohm_m2": 30.3, "resistivity_times_mean_free_path_along_worst_axis_1e-16_ohm_m2": 39.8}, "structure": {"cell": {"a": 5.604, "c": 13.741}, "sites": [["La", "2c", 0, 0, 0.2469], ["La", "2d", "1/3", "2/3", 0.0786], ["La", "2d", "1/3", "2/3", 0.5806], ["Mg", "2d", "1/3", "2/3", 0.3302], ["In", "1a", 0, 0, 0], ["In", "1b", 0, 0, 0.5], ["In", "2d", "1/3", "2/3", 0.8234]], "relaxed_in": "r²SCAN", "starting_structure": "a calculated one from the Alexandria database"}, "ground_state": {"method": "r²SCAN", "program": "dft", "energy_above_hull_meV_per_atom": 28, "magnetic_order": "none"}, "notes_on_the_results": {"notes": ["The plasma frequency is 2.08 eV in the ab plane and 2.04 along c, with a root mean square of 2.06. On their own k-mesh, these sums have 0.75 states per eV and atom at the Fermi level.", "The resistivity times λ is 39.8 × 10⁻¹⁶ Ω m² in the ab plane and 30.3 along c, with a harmonic mean of 36.0."]}, "run_times": {"this_property": ["r²SCAN single point with band energies, 9 runs (12 atoms, 144 k-points): from 10 s (bands at 31 k-points) to 1.7 min (bands at 1,103 k-points) on 16 vCPUs, summing to 6.2 min.", "BoltzTraP2, band interpolation and Boltzmann transport, 5 runs (12 atoms): from 3 s (8 bands, 31 irreducible k-points) to 10 s (9 bands, 1,103 irreducible k-points) on 4 vCPUs (AMD EPYC), summing to 23 s.", "Together these used 1.7 vCPU-hours."]}}